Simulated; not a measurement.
{"formula": "Ba2PdPt3As4", "space_group": "P-4m2", "property": "plasma frequency and Fermi velocity", "method": {"name": "r²SCAN", "program": "The DFT code and BoltzTraP2 26.3.1", "known_error": "In our tests on 28 metals, its plasma frequencies missed the measured ones by 13% in the median and were mostly too high, most of all in the magnets Fe and FeSn, at 1.7 and 2.6 times the measured."}, "notes": ["BoltzTraP2 interpolated the bands from 600 irreducible k-points. The sums over the Fermi surface are at 300 K, without spin–orbit coupling. The plasma frequency is Drude's, unscreened. All electrons are taken to have one mean free path λ, which isn't calculated. Correlations that make electrons heavier are left out."], "structure": {"cell": {"a": 4.576, "c": 10.051}, "sites": [["Ba", "2g", 0, 0.5, 0.2512], ["Pd", "1a", 0, 0, 0], ["Pt", "1b", 0.5, 0.5, 0], ["Pt", "2g", 0, 0.5, 0.6107], ["As", "1c", 0.5, 0.5, 0.5], ["As", "1d", 0, 0, 0.5], ["As", "2g", 0, 0.5, 0.8735]], "relaxed_in": "r²SCAN", "starting_structure": "a calculated one from the Alexandria database"}, "values": {"plasma_frequency_eV": 3.95, "rms_fermi_velocity_1e5_m_per_s": 4.67, "resistivity_times_mean_free_path_1e-16_ohm_m2": 16.8, "lowest_plasma_frequency_eV": 2.07, "highest_plasma_frequency_eV": 4.61, "resistivity_times_mean_free_path_along_best_axis_1e-16_ohm_m2": 12.3, "resistivity_times_mean_free_path_along_worst_axis_1e-16_ohm_m2": 66.5}, "ground_state": {"method": "r²SCAN", "program": "dft", "energy_above_hull_meV_per_atom": 49, "magnetic_order": "none"}, "notes_on_the_results": {"notes": ["The plasma frequency is 4.61 eV in the ab plane and 2.07 along c, with a root mean square of 3.95. On their own k-mesh, these sums have 0.58 states per eV and atom at the Fermi level.", "The resistivity times λ is 12.3 × 10⁻¹⁶ Ω m² in the ab plane and 66.5 along c, with a harmonic mean of 16.8."]}, "run_times": {"this_property": ["r²SCAN single point with band energies (10 atoms, 216 k-points, bands at 50 k-points): 36 s on 4 vCPUs (AMD EPYC).", "r²SCAN single point with band energies, 6 runs (10 atoms, 216 k-points): from 17 s (bands at 105 k-points) to 36 s (bands at 320 k-points) on 16 vCPUs (AMD EPYC), summing to 3.0 min.", "BoltzTraP2, band interpolation and Boltzmann transport, 4 runs (10 atoms, 5 bands): from 4 s (50 irreducible k-points) to 8 s (600 irreducible k-points) on 4 vCPUs (AMD EPYC), summing to 22 s.", "Together these used 52 vCPU-minutes."]}}